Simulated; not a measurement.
{"formula": "CaPtAl9", "space_group": "P6_3/mmc", "property": "relaxed structure and formation energy", "method": {"name": "r²SCAN", "program": "dft", "known_error": "On alloys and other crystals with few anions or none in our tests, it missed measured formation enthalpies by 0.05 eV per atom and volumes by 1.5% on average. Its competing phases and elements may have used any of our builds. Put on one zero, their energies agreed within 0.13 meV per atom in nine of ten, but about one magnetic run in fifty ended in another state."}, "notes": ["A learned potential took the relaxation's first steps, and DFT finished it. No distortion of lower symmetry was looked for, except any that an order of spins or orbitals brings, so the crystal may be unstable against one.", "The values with spin–orbit coupling rest on a further run, with no atom moved. All the others leave it out.", "The hull is built from a list of measured and predicted phases of these elements, in the same method. Most of those were relaxed by a learned potential and then loosely by DFT, which in a few left the potential's cell as it was.", "In our tests the cohesive energies of 22 transition metals missed by 0.4 eV per atom on average, and a compound carries its elements' errors in proportion.", "The states at the Fermi level are averaged over about 0.1 eV.", "A label such as Al1 counts that element's sites, in the structure's order.", "The formation energy is relative to fcc Ca, fcc Pt and fcc Al.", "Our list of phases has no other structure of this formula, so none was compared."], "structure": {"cell": {"a": 7.586, "c": 8.123}, "sites": [["Ca", "2b", 0, 0, 0.25], ["Pt", "2c", "1/3", "2/3", 0.25], ["Al", "6h", 0.5284, 0.0568, 0.25], ["Al", "12k", 0.2067, 0.4134, 0.0094]], "relaxed_in": "r²SCAN", "before_relaxation": {"source": "a guess, made by putting other elements into another crystal's structure, and relaxing or resizing it with learned potentials", "space_group": "P6_3/mmc", "cell": {"a": 7.586, "c": 8.069}, "sites": [["Ca", "2b", 0, 0, 0.25], ["Pt", "2c", "1/3", "2/3", 0.25], ["Al", "6h", 0.5293, 0.0586, 0.25], ["Al", "12k", 0.206, 0.412, 0.0102]]}}, "values": {"formation_energy_eV_per_atom": -0.352, "energy_above_hull_meV_per_atom": 49, "cohesive_energy_eV_per_atom": 4.0, "band_gap_eV": 0.0, "states_at_fermi_level_per_eV_per_atom": 0.29, "unenhanced_sommerfeld_coefficient_mJ_per_K2_per_mol_of_atoms": 0.68, "density_g_per_cm3": 3.92, "volume_Å3_per_atom": 18.4, "magnetic_order": "none", "formation_energy_with_spin_orbit_eV_per_atom": -0.351, "band_gap_with_spin_orbit_eV": 0.0, "states_at_fermi_level_with_spin_orbit_per_eV_per_atom": 0.29, "dimensions_of_bonding": 3, "is_polar": false, "nearest_neighbours_Å": {"Pt–Al": 2.56, "Ca–Al": 3.35}, "neighbours": {"Ca": "18 Al (6 at 3.35, 6 at 3.44 and 6 at 3.81 Å)", "Pt": "9 Al (3 at 2.56 and 6 at 2.57 Å) [tricapped trigonal prism]", "Al1": "1 Pt at 2.56 Å, 10 Al (4 at 2.74, 4 at 2.98 and 2 at 3.15 Å) and 2 Ca at 3.81 Å", "Al2": "1 Pt at 2.57 Å, 8 Al at 2.72 to 2.98 Å and 2 Ca at 3.35 and 3.44 Å"}, "lowest_mixture_of_other_formulas": [{"formula": "Al", "share_of_atoms": 0.485}, {"formula": "Ca2Pt3Al9", "space_group": "Cmcm", "share_of_atoms": 0.424, "formation_energy_eV_per_atom": -0.869}, {"formula": "CaAl2", "space_group": "Fd-3m", "share_of_atoms": 0.091, "formation_energy_eV_per_atom": -0.363, "structure_is_from": "the Materials Project"}], "energy_above_that_mixture_meV_per_atom": 49}, "notes_on_the_results": {"notes": ["The relaxed crystal is itself among the listed phases, one built by analogy with a form of CaNiAl₉.", "No moments survive from a start with parallel spins."]}, "run_times": {"relaxation_and_ground_state": ["The learned potential PET-MAD, first guess at the structure, which DFT may not use (22 atoms): 11 s on 4 vCPUs (AMD EPYC).", "r²SCAN single point, 2 runs (22 atoms): 13 s (5×5×5 k-mesh, light settings) and 19 s (3×3×3 k-mesh, spin-polarised) on 4 vCPUs (AMD EPYC).", "r²SCAN single point, 2 runs (22 atoms): 8 s (294 k-points) and 9 s (5×5×5 k-mesh, spin-polarised, light settings) on 16 vCPUs (AMD EPYC).", "r²SCAN relaxation (22 atoms, 5×5×5 k-mesh, 5 steps): 10 s on 16 vCPUs (AMD EPYC).", "r²SCAN single point with band energies (22 atoms, 135 k-points, bands at 72 k-points): 10 s on 16 vCPUs (AMD EPYC).", "r²SCAN single point with density of states (22 atoms, 4×4×4 k-mesh, 8×8×8 k-mesh for the density of states): 11 s on 16 vCPUs (AMD EPYC).", "r²SCAN+SOC single point with density of states (22 atoms, 4×4×4 k-mesh, 8×8×8 k-mesh for the density of states): 21 s on 16 vCPUs (AMD EPYC).", "Together these used 21 vCPU-minutes."]}}